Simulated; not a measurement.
{"formula": "Mg2GeS4", "space_group": "Pnma", "property": "Seebeck coefficient against doping and temperature", "of": {"carriers": "holes"}, "method": {"name": "Boltzmann equation at a constant relaxation time, on r²SCAN's bands with spin–orbit coupling", "program": "The DFT code and BoltzTraP2 26.3.1", "known_error": "In our only tests with gaps over 1 eV in r²SCAN, on three oxides and TiCoSb, whose gaps reach 2.2 eV, it fell short of all 14 measured coefficients, typically by a third. Our checks add no k-points between the lines that a note describes, so a value can occasionally be off by several times what they show, above all where many bands cross near an edge, as in a supercell."}, "notes": ["Each mass is that of one parabolic band with as many holes and the same conductivity or Seebeck coefficient.", "The values without an axis are for grains of all orientations side by side.", "While one sign of carrier conducts, the coefficient depends on how the relaxation time changes with energy, and not on its length. The second set of values has scattering in proportion to the density of states, which in doped crystals missed measurements by more, nearly always falling short, and sometimes had the wrong sign.", "Doping only moves the Fermi level in the static crystal's bands, which is crude at 10²¹ per cm³. Phonon drag and polarons are left out, and whether the crystal can be so doped or so heated isn't calculated.", "The remaining notes are on the crystal's structure and ground state.", "The gap in r²SCAN is typically 20 to 30% too narrow, by our tests."], "caution": "Some of these results are doubtful; see the notes after them.", "structure": {"cell": {"a": 12.83, "b": 7.463, "c": 6.024}, "sites": [["Mg", "4a", 0, 0, 0], ["Mg", "4c", 0.2307, 0.25, 0.4957], ["Ge", "4c", 0.4107, 0.25, 0.913], ["S", "4c", 0.0685, 0.25, 0.744], ["S", "4c", 0.4075, 0.25, 0.2763], ["S", "8d", 0.167, 0.5179, 0.2492]], "relaxed_in": "r²SCAN", "starting_structure": "a calculated one from the Materials Project"}, "values": {"net_doping_per_cm3": [1e+18, 1e+19, 1e+20, 1e+21], "seebeck_coefficient_microvolt_per_K": {"300 K": [576, 381, 210, 90], "600 K": [716, 518, 326, 156], "900 K": [778, 580, 383, 197]}, "seebeck_coefficient_with_scattering_by_density_of_states_microvolt_per_K": {"300 K": [464, 269, 95, 34], "600 K": [598, 401, 211, 70], "900 K": [677, 479, 284, 113]}, "seebeck_coefficient_by_axis_microvolt_per_K": {"a": {"300 K": [563, 368, 199, null], "600 K": [null, null, null, null], "900 K": [null, null, null, null]}, "b": {"300 K": [578, 383, 211, 93], "600 K": [720, 522, 329, 160], "900 K": [781, 582, 386, 198]}, "c": {"300 K": [593, 398, 225, 90], "600 K": [722, 524, 329, 154], "900 K": [779, 581, 384, 195]}}, "conductivity_over_relaxation_time_1e18_per_ohm_m_s": {"300 K": [0.019, 0.19, 1.7, 13], "600 K": [0.013, 0.13, 1.3, 11], "900 K": [0.01, 0.1, 1.0, 8.9]}, "conductivity_over_relaxation_time_by_axis_1e18_per_ohm_m_s": {"a": {"300 K": [0.019, 0.19, 1.6, null], "600 K": [null, null, null, null], "900 K": [null, null, null, null]}, "b": {"300 K": [0.027, 0.27, 2.4, 18], "600 K": [0.019, 0.19, 1.9, 16], "900 K": [0.015, 0.15, 1.5, 13]}, "c": {"300 K": [0.012, 0.12, 1.1, 9.0], "600 K": [0.0089, 0.088, 0.87, 7.5], "900 K": [0.0069, 0.068, 0.68, 6.1]}}, "fermi_level_below_the_valence_band_top_eV": {"300 K": [-0.1, -0.04, 0.03, 0.13], "600 K": [-0.29, -0.17, -0.04, 0.1], "900 K": [-0.5, -0.32, -0.14, 0.05]}, "conductivity_mass_in_electron_masses": {"300 K": [1.5, 1.5, 1.7, 2.2], "600 K": [2.1, 2.1, 2.2, 2.6], "900 K": [2.8, 2.8, 2.8, 3.2]}, "seebeck_mass_in_electron_masses": {"300 K": [1.9, 1.9, 2.3, 3.2], "600 K": [2.8, 2.8, 2.9, 3.2], "900 K": [3.0, 3.0, 3.0, 3.1]}, "highest_power_factor_over_relaxation_time_1e10_W_per_m_K2_s": {"300 K": 11, "600 K": 26, "900 K": 34}, "doping_at_that_power_factor_per_cm3": {"300 K": 6e+20, "600 K": 1e+21, "900 K": 1e+21}, "seebeck_coefficient_at_that_power_factor_microvolt_per_K": {"300 K": 115, "600 K": 156, "900 K": 197}, "gap_of_these_bands_eV": 2.78}, "ground_state": {"method": "r²SCAN", "program": "dft", "energy_above_hull_meV_per_atom": 0, "magnetic_order": "none"}, "notes_on_the_results": {"notes": ["The bands have a gap of 2.78 eV, against a gap of 2.78 eV without spin–orbit coupling.", "The sums count the calculated bands' states within 1.2 eV of the band edges, with BoltzTraP2's limit on the Fermi function's argument (fd._FD_XMAX) set to 60. For the second set, our script finds the mean squared velocity at each energy in bins of 0.005 meV, on up to eight randomly shifted k-meshes.", "BoltzTraP2 interpolated the bands from 287 k-points that symmetry leaves distinct, and misses further points near the edges by about 2 meV. The crystal's lattice planes lie up to 12.8 Å apart, so each k-point near a band edge was put on a line of 12 across the zone, at right angles to those planes. As a check, the sums were repeated with lines of half as many, and with a Fourier series that is smoother from one line to the next, each time with other random shifts. That changes the given tables of Seebeck coefficients and conductivities by 4% or less, with a coefficient's size taken as at least 86 μV/K and at most 500. Any that it changes by over 5%, or doesn't give, is null, as is an axis's coefficient wherever its conductivity is. So is any mass or power factor that rests on one, or itself changes by over 10%, or whose best doping isn't settled.", "The highest power factor is sought among the dopings of 10¹⁷ to 10²¹ per cm³ that give the coefficient the carriers' own sign, and leave the Fermi level within 0.5 eV of the gap. At 600 and 900 K it is still rising at one of those limits."]}, "run_times": {"this_property": ["r²SCAN+SOC single point with band energies, 3 runs (28 atoms, 18 k-points): from 39 s (bands at 24 k-points) to 1.7 min (bands at 102 k-points) on 16 vCPUs (AMD EPYC), summing to 3.2 min.", "r²SCAN+SOC single point with band energies (28 atoms, 18 k-points, bands at 160 k-points): 8.8 min on 16 vCPUs (Intel Xeon).", "BoltzTraP2, band interpolation and Boltzmann transport, 3 runs (28 atoms, 24 bands): from 18 s (287 irreducible k-points) to 22 s (218 irreducible k-points) on 4 vCPUs (AMD EPYC), summing to 61 s.", "Together these used 3.3 vCPU-hours."]}}